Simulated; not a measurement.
{"material": "amorphous SiO₂/largely crystalline HfO₂ with an oxide layer of 50% Dy and 50% La", "family": "dipole layers between amorphous silica and largely crystalline hafnia", "design": {"dopant": "La", "codopant": "Dy", "share": 50}, "added_cations_1e14_per_cm2": {"Dy": 3.63, "La": 3.63}, "method": "Learned potentials made this structure. NEP89 quenched the two films, and PET-MAD relaxed them, and then, with every mass set to 25 u, melted the middle of the stack at 5000 K, held it at 3200 K for 4.5 ps, cooled it to 1400 K in 9 ps and then to 100 K, and relaxed it. r²SCAN in our DFT code at 500 eV (PAW, Γ point, dipole correction) then relaxed it for up to 12 steps, towards 0.12 eV/Å. Atoms tagged 0 stayed where the potentials put them, and those tagged 2 moved as one body. The undoped stacks' and crystalline oxides' values were calculated beforehand in our DFT code, with the same PAW files. A threshold shift is the vacuum step of a blank, which is the same stack with a layer of HfO₂, less this stack's. The learned potential is poor for open 4f shells, so it melted Y in place of Dy, and only the DFT relaxation tells the two apart. There Dy is trivalent, with its 4f electrons held in the core, so their levels are left out of the gap.", "check_against_measurements": "This method missed its check: for six elements, differences between mean shifts were 0.32 V off, where 0.25 was allowed and predicting no change gives 0.44. That supports a large change's direction, and not its size. The other quantities are unchecked. Measured with Dy alone, in other stacks: about −0.25 V from a 1 nm cap, of which an unknown share reached the interface (Van Elshocht et al., Journal of Vacuum Science and Technology B 27, 209, 2009).", "limits": "There is no silicon channel, gate metal or fixed charge, and the layer was put at the interface by hand. The potentials have no explicit long-range electrostatics. PET-MAD's energies favour large dipoles more than r²SCAN's do, so it probably exaggerates differences between layers. The slab's free faces can set its gap. The melt's height is fixed by an assumed volume for each oxide, which the added thickness mostly repeats.", "note": "This is one small glass. Its step scatters from glass to glass by 0.6 to 1.2 V, depending on the layer, so only the mean of many is a prediction. A state's shares are as our DFT code divides it among the atoms, and another division would give other shares.", "caution": "Some of these results are doubtful; see the notes after them.", "zero_of_the_shifts": "The blank only adds HfO₂ to HfO₂, which should shift nothing, yet its vacuum step lies 0.26 ± 0.05 V from that of the stack with no layer, for an unknown cause. So the zero of these shifts is unsure by about that much, and those from the blank were mostly more negative than the measured ones.", "threshold_shift_of_all_cells_V": {"mean": -0.479, "standard_error": 0.073, "cells": 128, "mean_from_the_stack_with_no_layer": -0.215}, "r2SCAN": {"vacuum_step_hafnia_less_silica_eV": -0.968, "slab_gap_eV": 4.456, "highest_filled_state_shares": {"O": 0.94, "Si": 0.01, "Hf": 0.03, "Dy": 0.02, "La": 0.01}, "lowest_empty_state_shares": {"O": 0.48, "Si": 0.01, "Hf": 0.43, "Dy": 0.04, "La": 0.04}, "threshold_shift_V": -0.447, "largest_force_left_eV_per_angstrom": 1.326, "dopants": {"Dy": {"effective_coordination_number": 5.43, "oxygen_bond_angstrom": 2.281, "share_of_its_oxygens_on_Si": 0.42, "share_of_its_oxygens_on_Hf": 0.53}, "La": {"effective_coordination_number": 5.03, "oxygen_bond_angstrom": 2.387, "share_of_its_oxygens_on_Si": 0.32, "share_of_its_oxygens_on_Hf": 0.58}}, "Si_O_Si_bridges": 44, "oxygens_on_one_Si": 9, "O_O_bonds": 0}, "structure_from_the_learned_potentials": {"cell_angstrom": [10.5, 10.5, 29.0], "elements": "O O O O O Si Si O Si Si Si O Si Si O O O Si O Si Si O O Si Si Si O O O O O Si O O O O O O O O Si O O O Si O O O O O O O O Si O O O Si Si O Si Si Si O Si O Si O O O O O Hf O O O Hf O Hf O O O O O O O Hf O O O Hf Hf O O O O Hf O O O O O O Hf Hf O Hf O Hf O O Hf O O Hf Hf O O Hf O Hf O Hf O Hf O Hf O O Hf O Hf O O Hf O O O O O O O Hf Hf O O Dy La La La O La O O Dy O O Dy O O Dy O O O", "tags": "10101100000011110010110100110001001100111010000101011100101101001011011021122222121211221221222121211111111222211122211221121112221212122121121111111111111111111111", "positions_angstrom": [[10.263, 8.035, 11.063], [6.463, 9.793, 5.081], [9.066, 5.983, 12.687], [7.145, 3.904, 5.462], [7.201, 2.107, 12.202], [9.42, 0.801, 8.87], [5.062, 9.721, 5.919], [4.737, 3.018, 6.005], [2.286, 0.317, 5.999], [1.471, 7.931, 7.268], [6.609, 5.971, 8.354], [3.157, 4.156, 7.735], [2.145, 5.209, 11.756], [9.515, 4.747, 11.817], [1.255, 8.101, 8.849], [6.657, 4.678, 12.151], [5.326, 6.929, 7.98], [5.747, 4.28, 6.197], [1.976, 6.513, 12.68], [3.699, 2.698, 7.195], [0.676, 8.904, 10.122], [5.096, 2.983, 10.841], [3.79, 0.089, 5.363], [5.98, 3.18, 12.198], [8.681, 3.822, 6.03], [6.807, 9.943, 8.349], [10.259, 10.19, 9.66], [6.482, 7.465, 11.91], [4.597, 8.189, 5.81], [6.177, 4.528, 7.748], [0.676, 4.201, 8.374], [4.049, 2.142, 9.953], [8.748, 3.639, 7.65], [8.982, 10.395, 5.142], [9.346, 3.374, 12.79], [6.641, 5.908, 9.929], [1.889, 9.407, 6.711], [8.011, 6.479, 7.634], [9.824, 2.21, 9.592], [7.785, 0.648, 8.893], [2.166, 4.202, 9.04], [4.516, 2.015, 8.414], [5.157, 3.047, 13.554], [9.978, 0.842, 7.358], [9.97, 1.032, 5.742], [5.452, 10.163, 7.458], [8.366, 7.775, 5.319], [2.523, 2.804, 9.893], [2.732, 6.909, 7.016], [1.977, 9.456, 10.935], [0.962, 0.732, 5.135], [4.474, 9.102, 11.891], [3.915, 0.665, 10.54], [3.228, 10.183, 11.621], [9.45, 2.54, 5.383], [2.49, 1.681, 6.872], [4.432, 5.983, 11.747], [7.912, 9.303, 5.66], [6.079, 9.018, 11.35], [6.298, 9.155, 9.717], [9.066, 6.73, 6.374], [5.979, 5.96, 11.396], [4.341, 6.862, 6.67], [4.889, 5.607, 5.765], [8.436, 2.045, 13.245], [9.337, 5.275, 5.692], [9.702, 3.719, 8.966], [7.114, 9.86, 12.181], [0.046, 7.358, 6.704], [2.428, 5.364, 10.126], [9.086, 4.571, 10.22], [7.828, 9.237, 7.294], [9.555, 9.391, 22.379], [1.584, 5.959, 19.949], [4.03, 4.429, 18.186], [0.167, 0.641, 22.099], [6.886, 7.64, 23.47], [5.735, 2.391, 23.909], [4.295, 2.389, 22.389], [2.927, 9.382, 23.851], [9.331, 9.454, 20.217], [0.482, 5.891, 23.915], [1.355, 7.651, 18.04], [5.735, 5.894, 23.909], [9.42, 7.733, 18.325], [6.787, 2.399, 19.713], [6.887, 4.141, 23.475], [2.925, 5.886, 23.863], [4.129, 9.33, 20.26], [0.168, 4.139, 22.102], [9.552, 2.391, 22.382], [2.72, 7.613, 19.705], [2.89, 0.639, 21.904], [5.415, 4.139, 22.093], [2.926, 2.381, 23.868], [4.122, 7.599, 18.238], [9.553, 5.891, 22.378], [1.197, 0.993, 18.872], [0.483, 2.388, 23.919], [10.028, 2.474, 16.453], [2.864, 8.761, 14.794], [3.888, 0.187, 18.073], [6.677, 4.462, 17.788], [3.486, 3.571, 14.457], [0.084, 5.925, 18.523], [6.624, 7.634, 18.168], [0.18, 9.451, 18.558], [5.416, 7.637, 22.084], [4.298, 5.887, 22.388], [2.892, 7.627, 21.903], [8.174, 2.395, 23.847], [7.993, 7.651, 19.762], [9.218, 0.485, 18.098], [1.236, 3.876, 18.641], [1.635, 7.636, 23.488], [1.633, 4.136, 23.495], [8.143, 4.141, 21.89], [4.113, 5.924, 20.253], [5.408, 5.942, 18.544], [8.142, 0.645, 21.89], [6.884, 0.642, 23.472], [9.309, 5.915, 20.206], [2.866, 0.487, 19.781], [8.174, 9.392, 23.84], [2.838, 4.273, 19.762], [3.702, 2.37, 20.091], [7.86, 0.606, 19.68], [2.89, 4.129, 21.911], [0.484, 9.389, 23.916], [4.3, 9.387, 22.381], [1.715, 2.38, 14.504], [1.635, 0.637, 23.49], [9.303, 2.362, 20.172], [0.171, 7.642, 22.094], [7.828, 4.126, 19.741], [5.735, 9.391, 23.902], [8.175, 5.895, 23.842], [1.603, 9.303, 19.985], [8.145, 7.639, 21.887], [6.792, 9.362, 20.089], [6.769, 5.864, 20.032], [5.413, 0.641, 22.087], [10.384, 2.413, 18.4], [5.403, 9.274, 18.601], [6.562, 0.337, 18.021], [0.808, 10.043, 16.542], [2.62, 0.432, 15.32], [8.84, 8.356, 12.708], [8.737, 4.264, 15.954], [0.916, 7.722, 15.583], [0.63, 4.484, 11.65], [5.229, 2.349, 17.765], [9.202, 4.224, 18.27], [9.612, 0.905, 13.258], [3.799, 7.164, 13.53], [10.409, 5.729, 16.478], [3.969, 2.118, 15.85], [1.061, 2.26, 12.534], [3.663, 5.464, 14.9], [7.969, 2.168, 14.797], [9.381, 0.441, 15.669], [2.753, 3.877, 12.525], [9.534, 8.865, 14.855], [2.669, 0.527, 12.883]]}, "structure_after_r2SCAN": {"cell_angstrom": [10.5, 10.5, 29.0], "elements": "O O O O O Si Si O Si Si Si O Si Si O O O Si O Si Si O O Si Si Si O O O O O Si O O O O O O O O Si O O O Si O O O O O O O O Si O O O Si Si O Si Si Si O Si O Si O O O O O Hf O O O Hf O Hf O O O O O O O Hf O O O Hf Hf O O O O Hf O O O O O O Hf Hf O Hf O Hf O O Hf O O Hf Hf O O Hf O Hf O Hf O Hf O Hf O O Hf O Hf O O Hf O O O O O O O Hf Hf O O Dy La La La O La O O Dy O O Dy O O Dy O O O", "tags": "10101100000011110010110100110001001100111010000101011100101101001011011021122222121211221221222121211111111222211122211221121112221212122121121111111111111111111111", "positions_angstrom": [[10.796, 8.254, 11.264], [6.463, 9.793, 5.081], [9.269, 6.067, 12.628], [7.145, 3.904, 5.462], [7.434, 2.352, 11.723], [9.387, 0.798, 8.862], [5.062, 9.721, 5.919], [4.737, 3.018, 6.005], [2.286, 0.317, 5.999], [1.471, 7.931, 7.268], [6.609, 5.971, 8.354], [3.157, 4.156, 7.735], [2.631, 5.443, 11.622], [9.84, 4.906, 11.705], [1.258, 8.132, 8.845], [6.625, 4.859, 12.224], [5.326, 6.929, 7.98], [5.747, 4.28, 6.197], [2.395, 6.681, 12.662], [3.699, 2.698, 7.195], [0.849, 9.083, 10.078], [5.261, 3.365, 10.566], [3.79, 0.089, 5.363], [6.126, 3.293, 11.962], [8.681, 3.822, 6.03], [6.807, 9.943, 8.349], [10.105, 10.098, 9.658], [6.348, 7.535, 11.876], [4.597, 8.189, 5.81], [6.177, 4.528, 7.748], [0.676, 4.201, 8.374], [4.168, 2.338, 9.951], [8.748, 3.639, 7.65], [8.982, 10.395, 5.142], [9.588, 3.462, 12.562], [6.753, 5.956, 9.921], [1.889, 9.407, 6.711], [8.011, 6.479, 7.634], [9.801, 2.205, 9.58], [7.75, 0.673, 8.871], [2.171, 4.244, 9.022], [4.516, 2.015, 8.414], [5.311, 2.84, 13.245], [9.978, 0.842, 7.358], [9.97, 1.032, 5.742], [5.452, 10.163, 7.458], [8.366, 7.775, 5.319], [2.585, 2.885, 9.93], [2.732, 6.909, 7.016], [2.149, 9.964, 10.429], [0.962, 0.732, 5.135], [4.393, 9.152, 11.667], [4.272, 0.966, 10.768], [3.296, 10.371, 11.469], [9.45, 2.54, 5.383], [2.49, 1.681, 6.872], [4.378, 6.063, 11.449], [7.912, 9.303, 5.66], [5.985, 9.109, 11.274], [6.341, 9.108, 9.678], [9.066, 6.73, 6.374], [5.955, 6.013, 11.303], [4.341, 6.862, 6.67], [4.889, 5.607, 5.765], [8.598, 2.117, 12.817], [9.337, 5.275, 5.692], [9.73, 3.709, 8.941], [6.953, 9.977, 12.146], [0.046, 7.358, 6.704], [2.517, 5.508, 9.949], [9.275, 4.685, 10.171], [7.828, 9.237, 7.294], [10.399, 9.428, 21.338], [2.471, 5.973, 18.942], [4.975, 4.403, 17.206], [1.012, 0.678, 21.058], [7.73, 7.678, 22.428], [6.579, 2.428, 22.868], [5.14, 2.426, 21.348], [3.771, 9.42, 22.81], [10.136, 9.41, 19.236], [1.327, 5.928, 22.874], [2.154, 7.722, 17.125], [6.58, 5.931, 22.868], [10.212, 7.752, 17.287], [7.634, 2.417, 18.598], [7.731, 4.179, 22.434], [3.77, 5.923, 22.822], [4.986, 9.388, 19.199], [1.012, 4.176, 21.061], [10.396, 2.428, 21.34], [3.55, 7.676, 18.68], [3.734, 0.676, 20.863], [6.259, 4.176, 21.052], [3.771, 2.419, 22.827], [4.964, 7.638, 17.199], [10.398, 5.928, 21.336], [2.195, 1.04, 17.466], [1.327, 2.426, 22.878], [10.296, 2.466, 15.613], [3.375, 8.868, 14.492], [4.771, 0.125, 16.976], [7.571, 4.553, 16.744], [3.821, 3.725, 14.27], [0.971, 5.956, 17.548], [7.472, 7.649, 17.115], [0.954, 9.434, 17.606], [6.261, 7.674, 21.042], [5.142, 5.924, 21.347], [3.737, 7.664, 20.862], [9.018, 2.432, 22.806], [8.817, 7.668, 18.73], [10.091, 0.573, 17.363], [2.1, 3.915, 17.566], [2.479, 7.674, 22.447], [2.478, 4.173, 22.454], [8.987, 4.178, 20.849], [4.959, 5.974, 19.209], [6.22, 5.975, 17.517], [8.987, 0.682, 20.848], [7.728, 0.679, 22.431], [10.156, 5.988, 19.205], [3.734, 0.546, 18.68], [9.018, 9.429, 22.798], [3.711, 4.275, 18.701], [4.523, 2.387, 19.109], [8.669, 0.657, 18.755], [3.735, 4.166, 20.87], [1.328, 9.426, 22.875], [5.144, 9.424, 21.34], [2.083, 2.608, 14.338], [2.48, 0.674, 22.449], [10.164, 2.441, 19.171], [1.015, 7.679, 21.053], [8.674, 4.174, 18.743], [6.579, 9.428, 22.861], [9.019, 5.932, 22.8], [2.454, 9.431, 18.983], [8.989, 7.676, 20.846], [7.603, 9.416, 19.026], [7.604, 5.897, 19.008], [6.257, 0.678, 21.046], [11.175, 2.468, 17.35], [6.258, 9.28, 17.52], [7.563, 0.257, 16.79], [1.084, 10.0, 15.612], [3.046, 0.485, 15.088], [8.854, 8.53, 12.296], [9.339, 4.523, 15.089], [1.157, 7.86, 14.539], [0.949, 4.759, 11.666], [6.286, 2.375, 16.48], [10.082, 4.324, 17.353], [9.721, 0.96, 12.781], [4.307, 7.299, 13.524], [11.222, 5.798, 15.516], [4.342, 2.263, 15.528], [1.354, 2.48, 12.429], [4.386, 5.548, 14.675], [8.032, 2.22, 14.327], [9.488, 0.414, 15.156], [3.079, 4.032, 12.352], [9.513, 8.887, 14.259], [2.615, 0.546, 12.75]]}, "notes_on_the_results": {"known_limit": "Where our DFT code holds a lanthanide's 4f shell in the core, it uses pslibrary's PAW files with an added f projector. That projector was set by agreement with VASP, so a repeat in VASP isn't wholly independent. "}, "run_times": ["melt and quench of 2 cells with the learned potential PET-MAD, 64 runs (164 atoms): 2,774 to 5,912 s each on 4 vCPUs (AMD EPYC, Intel Xeon).", "r²SCAN relaxation in our DFT code, 128 runs (164 atoms): 111 to 2,070 s each on 16 vCPUs (AMD EPYC, Intel Xeon).", "HSE06 single point in our DFT code, 4 runs (164 atoms): 469 to 1,177 s each on 16 vCPUs (AMD EPYC, Intel Xeon)."]}